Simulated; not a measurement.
{"film": "amorphous In–Ga–Zn oxide (In:Ga:Zn = 3:2:1)", "defect": "one added H", "series": "Added H atoms in amorphous In–Ga–Zn oxide (In:Ga:Zn = 3:2:1), from site to site", "method": "Plane-wave PAW DFT in our DFT code, at the one k-point (¼, ¼, ¼) and at the film's own fixed lattice. r²SCAN found the structures, with the middle of a smooth cutoff at 330 eV in the searches and then at 540 eV. HSE06, DD-PBE0 and HISS are single points at those structures, at 510 eV. DD-PBE0 has 1/ε∞ = 0.267 of exact exchange, by the film's calculated ε∞, and HISS is a double range-separated hybrid. An even number of electrons was relaxed without spin, and then tested for a lower magnetic state in r²SCAN, but in the hybrids only at saddles with a narrow gap. \"HSE06, relaxed\" is no single point, but has each structure converged again in HSE06. At each charge DFT relaxed starting structures about the site, and for a full shell that stayed there a learned potential proposed more. The lowest form at the site was taken, which needn't be the lowest in the cell. Where hops were searched, it then settled, step by step, into any lower minimum that it reaches with its electrons kept, either over less than 0.2 eV or, if that minimum is no hop away, by a way no higher than its lowest hop. Values are for the settled form unless they say otherwise. H was searched throughout one sphere, of radius 3.5 Å about an O, so its forms lie at different places. At +1 it's a hydroxyl. At −1 it was searched as H⁻ on metal, and separately as a hydroxyl beside two electrons that metals trap within 4.2 Å of the H, and a level takes the lower of those in each method unless it says otherwise. That second search mostly began by drawing two metals together as the O between them made way. It had no learned potential, hops or settling, so how fast its form arises is unknown, and charge 0 wasn't started from it. A hop moves an O or H by over 1.5 Å to another site, or changes what an H is bonded to. It keeps any trapped electrons at every minimum and saddle on its way, and in r²SCAN has a barrier back of at least 0.15 eV. Its barrier is r²SCAN's highest saddle over the start, with no zero-point energy or correction for images. Where it has several, those within 0.1 eV of that one were tested too, and some lower ones, as where its prefactor is large. Its rate adds the waiting time over any of them that lengthens the wait by a quarter or more in some method. An untested one may still be the slowest. A rate is along that one way, and counts no time in any minimum but the start. A hop's end may fall further. A single hop may be undone, so these aren't the activation energies of diffusion. Climbing-image nudged elastic bands (NEBs) ran towards the likeliest neighbouring minima. A saddle was sought at each hump, and any that converged was relaxed down both sides, until saddles, or NEBs with no hump, joined the two ends, or a few rounds had run. The lowest hops found are given, with each sort of end in turn. Rates are from harmonic transition-state theory with quantum modes and no thermal expansion, times Skodje and Truhlar's tunnelling factor for a parabolic barrier. A prefactor is one saddle's rate divided by exp(−barrier/kT), so it includes the zero-point energy, which the barrier leaves out. Every method's rate has r²SCAN's prefactor, in which any other mode within 15 cm⁻¹ of zero counts as 15. The modes are the whole cell's, at the lower cutoff. Structures and charges are r²SCAN's. In, Ga and Zn count as bonded to O within 2.65, 2.35 and 2.5 Å, and to H within 2.45, 2.2 and 2.25. A bond to O is broken or made if it passes that by 0.15 Å on both sides. Coordinates are in Å from the O, the vacant site, the H or the middle of two H.", "film's_making": "The film is modelled by 8 cubic, periodic and stoichiometric cells of 174 atoms, with no surface and no hydrogen of their own. A learned potential cooled each from a melt, at 10 K/ps from 1,900 to 700 K, at no pressure. r²SCAN relaxed the cells to zero pressure, though a cube keeps a shear stress of about 1 GPa, and aged them: it put a vacancy (neutral, and +2) or a proton at each O, or a hydride beside each metal atom, relaxed, undid that and relaxed again, and kept any form that was over 0.04 eV lower with no O–O or metal–metal bond. A wider search can still find lower ones. A sputtered or ALD film isn't made so, and its structure may differ.", "known_errors": "At 34 sites r²SCAN's search was repeated with twice the effort and another seed. Of their 50 lowest barriers, 37 stayed within 0.05 eV. The rest moved by a median of 24%, and three several-fold, mostly as the defect began in another form. At the full cutoff and with opposite finite differences, 12 hops' r²SCAN prefactors moved by 0.08 of a decade (root mean square; 20%), but the harmonic approximation itself wasn't tested. Converged again in cells eight times as large, in r²SCAN at the lower cutoff, 61 barriers moved by 0.10 eV (root mean square; 12% of their mean), and most where the defect rearranges the film widely. Nine more had saddles whose filled level lay over r²SCAN's conduction edge or within 0.3 eV of it, and at least four of those ionised. Even with their electrons kept at the defect, the nine fell by 25% on average (17% in HSE06 at those structures), and two by over 75%. At the same structures, 31 r²SCAN barriers differed in VASP by 0.05 eV (root mean square; 6%). Against the RPA at the same structures, 36 barriers of defects with H were on average 12% lower in r²SCAN, and 7 to 8% in HSE06 and DD-PBE0, while HISS's scattered by 12%. For 24 of bare vacancies, the root mean square difference was 5% in HSE06 and DD-PBE0, 10% in r²SCAN and 14% in HISS. ", "lab_check": "We found no measurement of single hops in a film, or of H⁻'s, so only H⁺'s long-range diffusion was tested. For H⁺ in crystalline In₂O₃, HSE06's diffusivity at 450 °C was 6 times the measured one, within our bar of 30 times, but its activation energy was 44% (0.21 eV) too high, which misses our bar of 25%. In amorphous InGaZnO₄, HSE06's diffusivity (a geometric mean of eight cells) was off from four measured ones by a factor of 12 (from the logarithms' root mean square), within the bar of 30, being about 12 times too low at 100 °C and 19 times too high at 400. Its activation energy was 54% (0.44 eV) over the slope through those four, which misses the bar of 25%, and the other methods' were 46 to 68% over. The search was widened after the first comparison, in which HSE06 had a factor of 14 and 61%. The four are from one study, by way of a later paper's figure, of films rich in H whose ratio we took to be 1:1:1, and don't lie on one line: deuterium's slope up to 200 °C is 0.89 eV, and H's from 300 °C is 1.29. In crystalline ZnO, where we set no bar as measured slopes disagree, HSE06's diffusivity at 300 °C was about 85 times two measured ones, which traps may lower. Models of films' anneals and transistors' drift that were built on like calculations have missed their tests against measurements.", "cell": {"atoms": "In36 Ga24 Zn12 O102", "side_Å": 13.07, "film's_density_g/cm³": 6.15}, "site": "cell 1, site 157, an O that was chosen at random, apart from its cell's others", "charges": [{"charge": "+1", "start": {"hydrogen_is": "a hydroxyl", "hydrogen": [{"nearest_O_Å": 1.019, "next_O_Å": 1.58, "between_those_O_Å": 2.6, "nearest_O's_metals": "Ga at 1.87 Å (4 O), In at 2.07 Å (6 O)", "Bader_charge_e": 0.64}]}, "search": "33 relaxations at neighbouring places, 79 NEBs and 95 saddles", "hops": [{"hop": "the proton moves to another O", "saddles_on_the_way": 2, "at_the_highest": "a rearrangement on the way", "H_moves_Å": [0.53], "film's_change": {"furthest_move": "Ga by 1.30 Å", "move_over_0.5_Å": "1 Ga and 1 O", "bonds_broken": "1 Ga–O", "bonds_made": "1 In–O and 1 Ga–O"}, "saddle": {"its_unstable_mode_moves_most": "Ga", "hydrogen": [{"nearest_O_Å": 1.018, "next_O_Å": 1.59, "between_those_O_Å": 2.61, "nearest_O's_metals": "Ga at 1.88 Å (4 O), In at 2.10 Å (6 O)", "Bader_charge_e": 0.64}], "moving_O's_metals": "Zn at 1.96 Å (4 O), In at 2.12 Å (5 O), In at 2.20 Å (6 O)", "atoms_within_3.5_Å_of_the_moving_O_xyz": "O 0.00 0.00 0.00; Zn -1.46 0.37 -1.26; In 1.86 0.37 -0.96; In 0.22 0.82 2.02; O 2.29 0.89 1.22; Ga 1.00 -2.53 0.80; O 0.98 -1.51 2.27; O 0.92 -0.61 -2.72; O -1.66 0.39 2.78; O -1.98 -1.40 -2.30; O -3.26 0.70 -0.45; O -1.19 1.77 -2.61; O 1.61 2.16 -2.16; Zn -0.17 -2.21 -2.69", "imaginary_wavenumber_cm⁻¹": 115}, "end": {"hydrogen_is": "a hydroxyl", "hydrogen": [{"nearest_O_Å": 1.025, "next_O_Å": 1.58, "between_those_O_Å": 2.6, "nearest_O's_metals": "In at 2.09 Å (5 O), In at 2.16 Å (6 O), In at 2.34 Å (6 O)", "Bader_charge_e": 0.64}]}, "end_over_the_start_eV": {"r²SCAN": 0.14, "HSE06": 0.17, "DD-PBE0": 0.18, "HISS": 0.22, "HSE06, relaxed": 0.2}, "barrier_eV": {"r²SCAN": 0.57, "HSE06": 0.6, "DD-PBE0": 0.6, "HISS": 0.65, "HSE06, relaxed": 0.62}, "barrier's_range_across_methods": {"eV": 0.07, "percent_of_their_mean": 12}, "zero-point_change_eV": -0.01, "rates": {"100 °C": {"prefactor_THz": 3.7, "log10_of_the_rate_per_second": {"r²SCAN": 4.8, "HSE06": 4.5, "DD-PBE0": 4.5, "HISS": 3.8, "HSE06, relaxed": 4.2}, "range_in_decades": 1.0, "H's_rate_over_D's": 1.0}, "250 °C": {"prefactor_THz": 3.7, "log10_of_the_rate_per_second": {"r²SCAN": 7.0, "HSE06": 6.8, "DD-PBE0": 6.8, "HISS": 6.3, "HSE06, relaxed": 6.6}, "range_in_decades": 0.7, "H's_rate_over_D's": 1.0}, "400 °C": {"prefactor_THz": 3.8, "log10_of_the_rate_per_second": {"r²SCAN": 8.3, "HSE06": 8.1, "DD-PBE0": 8.1, "HISS": 7.7, "HSE06, relaxed": 7.9}, "range_in_decades": 0.5, "H's_rate_over_D's": 1.0}}}, {"hop": "the proton moves to another O", "saddles_on_the_way": 2, "H_moves_Å": [3.64], "film's_change": {"furthest_move": "O by 0.41 Å", "bonds_made": "1 In–O"}, "saddle": {"its_unstable_mode_moves_most": "H", "hydrogen": [{"nearest_O_Å": 1.235, "next_O_Å": 1.25, "between_those_O_Å": 2.44, "nearest_O's_metals": "Ga at 1.86 Å (4 O), In at 2.06 Å (6 O), In at 2.61 Å (6 O)", "Bader_charge_e": 0.61}], "atoms_within_3.5_Å_of_the_moving_H_xyz": "H 0.00 0.00 0.00; O 0.88 0.84 -0.24; O -0.66 -0.81 0.70; In 1.09 -0.69 1.87; O -1.86 1.66 -0.01; Ga 1.27 1.03 -2.05; In 0.22 2.55 0.68; O -0.48 0.55 -2.60; In -2.42 0.17 1.39; O 2.44 -1.43 0.44; Ga -2.05 1.08 -1.75; O 0.93 -1.91 -2.01; O 0.45 1.17 2.74; Zn -1.65 -2.73 0.75", "imaginary_wavenumber_cm⁻¹": 1130}, "end": {"hydrogen_is": "a hydroxyl", "hydrogen": [{"nearest_O_Å": 0.975, "next_O_Å": 2.49, "between_those_O_Å": 3.26, "nearest_O's_metals": "Zn at 2.15 Å (5 O), In at 2.18 Å (5 O), In at 2.18 Å (6 O)", "Bader_charge_e": 0.6}]}, "end_over_the_start_eV": {"r²SCAN": 0.26, "HSE06": 0.34, "DD-PBE0": 0.35, "HISS": 0.41, "HSE06, relaxed": 0.35}, "barrier_eV": {"r²SCAN": 0.78, "HSE06": 0.88, "DD-PBE0": 0.9, "HISS": 1.04, "HSE06, relaxed": 0.9}, "barrier's_range_across_methods": {"eV": 0.26, "percent_of_their_mean": 29}, "zero-point_change_eV": -0.13, "rates": {"100 °C": {"prefactor_THz": 350.0, "log10_of_the_rate_per_second": {"r²SCAN": 4.0, "HSE06": 2.7, "DD-PBE0": 2.4, "HISS": 0.4, "HSE06, relaxed": 2.4}, "range_in_decades": 3.5, "H's_rate_over_D's": 4.5}, "250 °C": {"prefactor_THz": 89.0, "log10_of_the_rate_per_second": {"r²SCAN": 6.4, "HSE06": 5.5, "DD-PBE0": 5.3, "HISS": 3.9, "HSE06, relaxed": 5.3}, "range_in_decades": 2.5, "H's_rate_over_D's": 2.7}, "400 °C": {"prefactor_THz": 47.0, "log10_of_the_rate_per_second": {"r²SCAN": 7.8, "HSE06": 7.1, "DD-PBE0": 6.9, "HISS": 5.9, "HSE06, relaxed": 6.9}, "range_in_decades": 2.0, "H's_rate_over_D's": 2.2}}}, {"hop": "the proton moves to another O", "saddles_on_the_way": 3, "at_the_highest": "H turns on its O", "H_moves_Å": [2.91], "film's_change": {"furthest_move": "Ga by 1.34 Å", "move_over_0.5_Å": "1 Ga, 1 In and 2 O", "bonds_broken": "2 In–O and 1 Ga–O", "bonds_made": "2 In–O and 1 Ga–O"}, "saddle": {"its_unstable_mode_moves_most": "H", "hydrogen": [{"nearest_O_Å": 0.977, "next_O_Å": 1.94, "between_those_O_Å": 2.69, "nearest_O's_metals": "In at 2.16 Å (5 O), In at 2.23 Å (6 O), In at 2.28 Å (6 O), In at 2.63 Å (6 O)", "Bader_charge_e": 0.62}], "atoms_within_3.5_Å_of_the_moving_H_xyz": "H 0.00 0.00 0.00; O 0.53 -0.46 0.68; O -0.81 1.76 -0.01; O -0.78 -1.13 -1.65; In -0.85 0.17 2.22; In 1.28 -1.31 -1.69; Ga -0.34 1.92 -1.81; O 1.24 0.99 -2.15; O -2.60 -0.11 1.01; In 2.58 0.29 1.32; In 0.62 -2.51 1.55; Ga -2.84 1.01 -0.59; O 2.96 -0.97 -0.50; O 1.11 0.93 2.96; O -2.08 1.26 -2.23; O 2.41 2.21 0.64; O 0.79 -3.21 -0.53; O -1.45 -2.79 1.23; In -1.46 -3.00 -0.99", "imaginary_wavenumber_cm⁻¹": 268}, "end": {"hydrogen_is": "a hydroxyl", "hydrogen": [{"nearest_O_Å": 0.999, "next_O_Å": 1.64, "between_those_O_Å": 2.59, "nearest_O's_metals": "In at 2.11 Å (6 O), In at 2.18 Å (6 O), In at 2.32 Å (6 O)", "Bader_charge_e": 0.63}]}, "end_over_the_start_eV": {"r²SCAN": 0.76, "HSE06": 0.79, "DD-PBE0": 0.79, "HISS": 0.83, "HSE06, relaxed": 0.83}, "barrier_eV": {"r²SCAN": 0.94, "HSE06": 1.01, "DD-PBE0": 1.02, "HISS": 1.13, "HSE06, relaxed": 1.03}, "barrier's_range_across_methods": {"eV": 0.2, "percent_of_their_mean": 19}, "zero-point_change_eV": -0.05, "rates": {"100 °C": {"prefactor_THz": 140.0, "log10_of_the_rate_per_second": {"r²SCAN": 1.5, "HSE06": 0.5, "DD-PBE0": 0.4, "HISS": -1.1, "HSE06, relaxed": 0.2}, "range_in_decades": 2.7, "H's_rate_over_D's": 1.2}, "250 °C": {"prefactor_THz": 130.0, "log10_of_the_rate_per_second": {"r²SCAN": 5.1, "HSE06": 4.4, "DD-PBE0": 4.3, "HISS": 3.2, "HSE06, relaxed": 4.2}, "range_in_decades": 1.9, "H's_rate_over_D's": 1.1}, "400 °C": {"prefactor_THz": 140.0, "log10_of_the_rate_per_second": {"r²SCAN": 7.1, "HSE06": 6.6, "DD-PBE0": 6.5, "HISS": 5.7, "HSE06, relaxed": 6.4}, "range_in_decades": 1.5, "H's_rate_over_D's": 1.1}}}], "notes": ["It also shifts to and from a neighbouring place, over less than 0.2 eV and with too low a barrier back to count as a hop."]}, {"charge": "−1", "start": {"hydrogen_is": "H on metal", "hydrogen": [{"nearest_O_Å": 2.561, "its_metals": "In at 1.73 Å (4 O)", "Bader_charge_e": -0.34}]}, "search": "22 relaxations at neighbouring places, 9 NEBs and 15 saddles, after pooling with another search in this cell", "ionising": "It can give electrons to the conduction band, as it becomes a hydroxyl. In r²SCAN the lowest such way found has its top 0.66 eV over the start. That is only an upper bound, and has no rate, since the band lies well over its true edge at this k-point. That way is lower than any hop that was found at this charge, so in r²SCAN it would probably ionise first.", "hops": [{"hop": "from H on metal to a hydroxyl", "saddles_on_the_way": 1, "H_moves_Å": [2.19], "film's_change": {"furthest_move": "O by 0.54 Å", "move_over_0.5_Å": "1 O", "bonds_broken": "1 In–O"}, "saddle": {"its_unstable_mode_moves_most": "H", "hydrogen": [{"nearest_O_Å": 1.561, "its_metals": "In at 1.75 Å (4 O)", "Bader_charge_e": -0.02}], "atoms_within_3.5_Å_of_the_moving_H_xyz": "H 0.00 0.00 0.00; O 0.94 0.36 1.20; In -1.67 -0.52 -0.08; Ga 1.88 -1.23 1.06; O 1.84 -1.93 -0.64; O -1.99 0.27 2.02; O -1.45 2.55 -0.64; In -0.15 1.15 2.83; O 2.64 1.06 -1.37; O -2.19 -2.43 1.00; In 2.26 -0.70 -2.47", "imaginary_wavenumber_cm⁻¹": 874}, "end": {"hydrogen_is": "a hydroxyl", "hydrogen": [{"nearest_O_Å": 0.983, "next_O_Å": 2.79, "between_those_O_Å": 2.98, "nearest_O's_metals": "Ga at 1.93 Å (4 O), In at 2.21 Å (6 O)", "Bader_charge_e": 0.51}], "trapped_electrons": {"of_the_highest_filled_level": "In with 4 O has 30% (and gains 0.87 e)"}}, "end_over_the_start_eV": {"r²SCAN": 0.14, "HSE06": 0.16, "DD-PBE0": 0.21, "HISS": 0.44, "HSE06, relaxed": 0.15}, "barrier_eV": {"r²SCAN": 0.95, "HSE06": 1.03, "DD-PBE0": 1.06, "HISS": 1.25, "HSE06, relaxed": 1.03}, "barrier's_range_across_methods": {"eV": 0.3, "percent_of_their_mean": 28}, "zero-point_change_eV": -0.05, "rates": {"100 °C": {"prefactor_THz": 74.0, "log10_of_the_rate_per_second": {"r²SCAN": 1.0, "HSE06": 0.0, "DD-PBE0": -0.5, "HISS": -3.0, "HSE06, relaxed": 0.0}, "range_in_decades": 4.0, "H's_rate_over_D's": 2.1}, "250 °C": {"prefactor_THz": 44.0, "log10_of_the_rate_per_second": {"r²SCAN": 4.5, "HSE06": 3.8, "DD-PBE0": 3.4, "HISS": 1.6, "HSE06, relaxed": 3.7}, "range_in_decades": 2.9, "H's_rate_over_D's": 1.7}, "400 °C": {"prefactor_THz": 35.0, "log10_of_the_rate_per_second": {"r²SCAN": 6.4, "HSE06": 5.9, "DD-PBE0": 5.6, "HISS": 4.2, "HSE06, relaxed": 5.9}, "range_in_decades": 2.2, "H's_rate_over_D's": 1.6}}, "notes": ["At the end, in r²SCAN and HSE06, the highest filled level lies over the conduction edge or within 0.3 eV of it, so in a larger cell the band may take its electrons."]}, {"hop": "H moves among the metals", "saddles_on_the_way": 2, "H_moves_Å": [6.09], "film's_change": {"furthest_move": "O by 0.68 Å", "move_over_0.5_Å": "4 O and 1 In", "bonds_broken": "2 In–O and 1 Zn–O", "bonds_made": "1 In–O"}, "saddle": {"its_unstable_mode_moves_most": "H", "hydrogen": [{"nearest_O_Å": 2.194, "its_metals": "In at 1.71 Å (4 O), Ga at 1.96 Å (4 O), Ga at 2.15 Å (4 O)", "Bader_charge_e": -0.39}], "atoms_within_3.5_Å_of_the_moving_H_xyz": "H 0.00 0.00 0.00; In 0.25 -1.43 0.91; Ga 0.40 1.71 0.86; Ga -1.15 0.55 -1.73; O 0.36 -0.38 -2.13; O -0.41 2.03 -0.82; O 0.83 0.44 2.08; O -2.40 0.18 -0.43; O -0.83 -2.97 -0.04; Ga 2.00 0.33 -2.55; O 2.21 -2.13 1.27; O -1.17 2.71 1.52; Zn -2.84 1.68 0.74; O 1.85 2.82 0.46", "imaginary_wavenumber_cm⁻¹": 174}, "end": {"hydrogen_is": "H on metal", "hydrogen": [{"nearest_O_Å": 2.375, "its_metals": "Zn at 1.81 Å (4 O), In at 1.89 Å (4 O)", "Bader_charge_e": -0.42}]}, "end_over_the_start_eV": {"r²SCAN": 0.5, "HSE06": 0.54, "DD-PBE0": 0.56, "HISS": 0.67, "HSE06, relaxed": 0.53}, "barrier_eV": {"r²SCAN": 1.21, "HSE06": 1.16, "DD-PBE0": 1.17, "HISS": 1.19, "HSE06, relaxed": 1.14}, "barrier's_range_across_methods": {"eV": 0.07, "percent_of_their_mean": 6}, "zero-point_change_eV": 0.05, "other_saddles_that_slow_it": [{"over_r²SCAN's_highest_eV": {"r²SCAN": -0.02, "HSE06": 0.12, "DD-PBE0": 0.14, "HISS": 0.29}, "imaginary_wavenumber_cm⁻¹": 98, "zero-point_change_eV": -0.03, "prefactor_THz": {"100 °C": 20.0, "250 °C": 18.0, "400 °C": 16.0}}], "rates": {"100 °C": {"prefactor_THz": 1.8, "log10_of_the_rate_per_second": {"r²SCAN": -4.2, "HSE06": -4.1, "DD-PBE0": -4.4, "HISS": -6.7, "HSE06, relaxed": -3.8}, "range_in_decades": 2.8, "H's_rate_over_D's": 0.9}, "250 °C": {"prefactor_THz": 2.6, "log10_of_the_rate_per_second": {"r²SCAN": 0.7, "HSE06": 0.7, "DD-PBE0": 0.6, "HISS": -1.0, "HSE06, relaxed": 0.9}, "range_in_decades": 1.9, "H's_rate_over_D's": 1.0}, "400 °C": {"prefactor_THz": 3.1, "log10_of_the_rate_per_second": {"r²SCAN": 3.3, "HSE06": 3.4, "DD-PBE0": 3.3, "HISS": 2.1, "HSE06, relaxed": 3.5}, "range_in_decades": 1.4, "H's_rate_over_D's": 1.1}}, "notes": ["Its rates, and H's over D's (in r²SCAN), count the other saddle given too, while the barrier and the prefactor beside them are those of r²SCAN's highest alone. A height over it is from single points at both saddles, as the search left them, with spin tested only at a narrow gap. Relaxed HSE06 takes HSE06's."]}, {"hop": "H moves among the metals", "saddles_on_the_way": 1, "H_moves_Å": [4.16], "film's_change": {"furthest_move": "O by 0.98 Å", "move_over_0.5_Å": "1 O", "bonds_made": "1 In–O"}, "saddle": {"its_unstable_mode_moves_most": "H", "hydrogen": [{"nearest_O_Å": 2.249, "its_metals": "In at 2.13 Å (6 O), In at 2.19 Å (4 O)", "Bader_charge_e": -0.44}], "atoms_within_3.5_Å_of_the_moving_H_xyz": "H 0.00 0.00 0.00; In -1.75 0.25 1.18; In 0.84 1.74 1.03; O 0.49 -0.03 2.20; Ga 0.44 -0.34 -2.20; O 0.20 1.42 -1.81; O -1.14 2.23 0.72; O -1.28 -1.06 -2.13; O 1.56 -1.66 -1.53; O -2.90 0.96 -0.94; Ga 1.10 -3.01 -0.22; O -2.52 -1.63 1.35; Zn 3.22 -0.95 -0.76; O 0.16 -3.19 1.31; O 2.53 -2.19 0.92"}, "end": {"hydrogen_is": "H on metal", "hydrogen": [{"nearest_O_Å": 2.425, "its_metals": "In at 1.74 Å (5 O)", "Bader_charge_e": -0.38}]}, "end_over_the_start_eV": {"r²SCAN": 0.84, "HSE06": 0.94, "DD-PBE0": 0.95, "HISS": 1.03, "HSE06, relaxed": 0.93}, "barrier_eV": {"r²SCAN": 1.52, "HSE06": 1.58, "DD-PBE0": 1.6, "HISS": 1.73, "HSE06, relaxed": 1.57}, "barrier's_range_across_methods": {"eV": 0.21, "percent_of_their_mean": 13}, "notes": ["It has no rates, as the start or the saddle has another imaginary mode, or the saddle none."]}]}], "note_on_the_runs": "A run of rough relaxations has up to four, with the time of all and the steps of the longest.", "run_times": ["rough r²SCAN relaxations of a search, in our DFT code, 16 runs (175 atoms): 51 to 756 s each on 8 vCPUs (AMD EPYC, Intel Xeon).", "rough r²SCAN bands, with their saddles and descents, in our DFT code, 87 runs (175 atoms): 124 to 2,736 s each on 8 vCPUs (AMD EPYC, Intel Xeon).", "rough r²SCAN bands, with their saddles and descents, in our DFT code (175 atoms): 1,042 s on 4 vCPUs (AMD EPYC).", "r²SCAN saddle search and single point, in our DFT code, 7 runs (175 atoms): 235 to 411 s each on 8 vCPUs (AMD EPYC, AMD EPYC 9755, Intel Xeon).", "single points in HSE06, DD-PBE0, HISS, with the search for lower states, in our DFT code, 12 runs (175 atoms): 40 to 62 s each on one H100.", "HSE06 saddle search and single point, in our DFT code, 6 runs (175 atoms): 29 to 38 s each on one H100.", "r²SCAN relaxation and single point, in our DFT code, 6 runs (175 atoms): 183 to 413 s each on 8 vCPUs (AMD EPYC, AMD EPYC 9755, Intel Xeon).", "HSE06 relaxation and single point, in our DFT code, 6 runs (175 atoms): 23 to 29 s each on one H100.", "the whole cell's rough r²SCAN force constants, by finite differences, in our DFT code, 11 runs (175 atoms): 196 to 249 s each on one H100.", "a rough r²SCAN saddle and its descents, in our DFT code, 2 runs (175 atoms): 494 to 836 s each on 4 vCPUs (AMD EPYC, Intel Xeon).", "single points in r²SCAN, HSE06, DD-PBE0, HISS, with the search for lower states, in our DFT code, 6 runs (175 atoms): 42 to 58 s each on one H100."]}